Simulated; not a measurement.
{"material": "A free film of tetragonal (P4₂/nmc) ZrO2 with (101) faces, 8 layers of cations thick, at its crystal's own lattice, with 4 × (O replaced by 2 F) on each face of the cell", "series": ["A free film of tetragonal (P4₂/nmc) ZrO2 with (101) faces, 8 layers of cations thick, at its crystal's own lattice, with both faces ended alike. What changes is the ending.", "A free film of tetragonal (P4₂/nmc) ZrO2 with (101) faces, at its crystal's own lattice, with 4 × (O replaced by 2 F) on each face of the cell. What changes is the thickness.", "A free film of a compound in the phase tetragonal (P4₂/nmc) with (101) faces, 8 layers of cations thick, at its crystal's own lattice, with 4 × (O replaced by 2 F) on each face of the cell. What changes is the compound.", "A free film of ZrO2 with faces that come from the fluorite cube's {111}, 8 layers of cations thick, at its crystal's own lattice, with 4 × (O replaced by 2 F) on each face of the cell. What changes is the phase and its face."], "method": "Plane-wave PAW DFT in VASP 6.6.1, with static nuclei and a 600 eV cutoff, on a neutral periodic film of Zr32O56F16 with 14 Å of vacuum and a dipole correction. It was cut from the crystal's r²SCAN+rVV10 structure (indexed on a cell of 3.595, 3.595 and 5.204 Å at 90.0°, 90.0° and 90.0°), with a face of 7.189 × 7.275 Å at 60.4°. Energies are on a 1×2 k-mesh that is shifted off Γ. Levels are on a 2×2 one with Γ, which can miss a band's edge, and so are HSE06's energies, as differences from r²SCAN+rVV10's. One-shot HSE06 is HSE06's energy and levels on r²SCAN+rVV10's orbitals, without self-consistency. There is no vibrational energy, substrate or electrode. The learned potential PET-MAD, with an electrostatic term of ours, relaxed 699 arrangements of a face on 1 cut of the crystal, with the inside held, and then 64 whole films. It also relaxed 44 starts made from the forms that like films take at another thickness or strain, in a smaller cell or in a like compound. This film comes from such a start. With steps from PET-MAD, r²SCAN+rVV10 relaxed 15 structures, and this is the lowest that keeps the phase. The others ended +0.03, +0.11, +0.11, +0.29, +0.47, +0.61, +0.69, +0.89, +0.93, +0.93, +0.94, +1.06, +1.22 and +1.23 eV from it. One that only DFT keeps may have little or no barrier against leaving its phase. No larger cell was searched, and no other phase unless this film or a like one fell into it. Every atom was free, with no symmetry. The other functionals' values are single points on that structure and on its crystal's. By our own marks, a film keeps its phase if at most a twentieth of its middle layers' bonds break, as few are new, and as vectors they lie within 0.3 Å of the crystal's on average, and keep 40% of the differences between their lengths. A bond that moves by over 1.2 Å counts as broken. Though they pass these marks, we count 2 of its relaxed structures as having left the phase, since another phase seems to have grown in from a face: in a layer over 4.8 Å deep, a bond is broken for each cation, and the bonds lie over 0.3 Å from the crystal's on average.", "known_errors": ["We have no measured energy for this sort of ending.", "The crystals' ionisation energies in HSE06, one-shot or self-consistent, against 9 from photoemission on oxides and GaN: 7% off on average (our mark is 10%), and 3 are too large in size; the changes between them are 71% off (mark 50%), and 24 of 27 go the right way. This missed our marks.", "A search with twice the effort, from another seed, found a lower form, by over 0.02 J/m², in 3 of 34 films with an ending or moved ions that keep their phase. The largest gain was 0.09 J/m², or 8% of their mean surface energy.", "The records give the forms so found, but a film with no such start may have missed as much.", "In PBEsol, Quantum ESPRESSO's energies for each area differ from VASP's by 1.1% on average, in 82 of our bare films.", "On average over the 319 of our bare ZrO2 films that had both, one-shot HSE06 differs from self-consistent HSE06 by 0.2% in the energy for each area, +0.05 eV (+0.6%) in the ionisation energy and +0.12 eV (+2.4%) in the gap."], "doubts": ["It was cut through a plane of cations, which left at least one face grooved or stepped, with its outer plane only partly filled. Its layers here are equal groups of cations in order of their heights as cut, and one may span two planes."], "thickness_at_the_crystal's_density_nm": 2.37, "r²SCAN+rVV10_phase": "Of the 176 bonds that its middle has as cut, it has broken 0, and it has made 0 new. As vectors they lie 0.04 Å from the crystal's, and have 104% of the differences between their lengths. The coordination there is 6.6. So it keeps its phase.", "energies": {"about": "The film's energy over that of its crystal and the gases, for the area of its two faces, so it's their mean. The cell takes up 16 HF and gives off 8 H2O, as free molecules at 0 K.", "surface_energy_J_per_m2": {"r²SCAN+rVV10": -1.143, "r²SCAN": -1.333, "PBEsol": -1.107, "LDA": -1.178, "one-shot HSE06": -1.24}, "the_compound's_usual_phase": "monoclinic (P2₁/c)", "the_film's_energy_over_that_phase's_crystal_and_the_gases_meV_per_cation": {"r²SCAN+rVV10": -141.9, "r²SCAN": -156.7, "PBEsol": -117.8, "LDA": -154.2, "one-shot HSE06": -123.3}, "its_own_crystal's_part_of_that_meV_per_cation": {"r²SCAN+rVV10": 60.9, "r²SCAN": 79.8, "PBEsol": 78.7, "LDA": 54.7, "one-shot HSE06": 96.6}, "coverage": "8.80 × (O replaced by 2 F) per nm²", "energy_of_the_change_from_the_bare_film_eV": {"for": "each (O replaced by 2 F)", "r²SCAN+rVV10": -1.849, "r²SCAN": -1.825, "PBEsol": -1.631, "LDA": -1.837, "one-shot HSE06": -1.703, "methods_agree_on_the_sign": "yes"}}, "r²SCAN+rVV10_stress": {"about": "The film's stress beyond its crystal's, as the mean of its two faces. It's positive where a face would shrink, and x is along the cell's first axis.", "surface_stress_N_per_m": {"xx": -1.45, "yy": -0.44, "xy": -0.24}}, "levels_eV": {"the_top's_vacuum_over_the_bottom's": {"r²SCAN+rVV10": 0.02, "r²SCAN": 0.02, "PBEsol": 0.01, "LDA": 0.01}, "about_the_edges": "Against the vacuum beside each face. The film's own edges are its last filled and first empty levels, wherever in the film they lie. The crystal's edges are those of the bulk, placed by the mean potential at the middle layers' cations, so they leave out surface states and confinement.", "the_film's_own_edges": {"r²SCAN+rVV10": {"top": {"ionisation_energy": 8.98, "electron_affinity": 4.3}, "bottom": {"ionisation_energy": 8.97, "electron_affinity": 4.28}, "gap": 4.68}, "one-shot HSE06": {"top": {"ionisation_energy": 9.72, "electron_affinity": 3.81}, "bottom": {"ionisation_energy": 9.7, "electron_affinity": 3.8}, "gap": 5.9}}, "the_crystal's_edges": {"r²SCAN+rVV10": {"top": {"ionisation_energy": 8.96, "electron_affinity": 4.37}, "bottom": {"ionisation_energy": 8.95, "electron_affinity": 4.36}, "gap": 4.59}, "one-shot HSE06": {"top": {"ionisation_energy": 9.68, "electron_affinity": 3.89}, "bottom": {"ionisation_energy": 9.66, "electron_affinity": 3.87}, "gap": 5.79}}, "change_in_the_crystal's_ionisation_energy_from_the_bare_film_as_the_faces'_mean": {"r²SCAN+rVV10": 1.39, "one-shot HSE06": 1.4, "methods_agree_on_the_sign": "yes"}}, "r²SCAN+rVV10_structure": {"about": "Coordinations are Hoppe's effective ones, with their weighted bond lengths. An anion's charge is Bader's, with its hydrogens'. A face's anions are those down to 1.2 Å under its outer layer of cations.", "space_group_within_0.05_A": "P-1", "its_cut_leaves_two_like_faces": true, "the_crystal": {"coordination": 6.7, "bond_A": 2.156, "bader_charge_e": 2.69, "anions": ["8 O on 4 cations at 2.23 Å, -1.34 e"]}, "layers_of_cations_from_the_top": {"coordination": [6.2, 6.4, 6.6, 6.6, 6.6, 6.6, 6.4, 6.2], "bond_A": [2.089, 2.14, 2.153, 2.155, 2.155, 2.153, 2.14, 2.088], "bader_charge_e": [2.76, 2.69, 2.69, 2.69, 2.69, 2.69, 2.69, 2.76]}, "each_face's_anions_and_any_foreign_ones_inside": {"top": ["2 F on 1 cation at 1.89 Å, -0.66 e", "5 F on 2 cations at 2.14 Å, -0.75 e", "1 F on 3 cations at 2.31 Å, -0.79 e", "2 O on 3 cations at 2.11 Å, -1.31 e", "1 O on 4 cations at 2.22 Å, -1.34 e"], "bottom": ["2 F on 1 cation at 1.89 Å, -0.66 e", "5 F on 2 cations at 2.14 Å, -0.75 e", "1 F on 3 cations at 2.31 Å, -0.79 e", "2 O on 3 cations at 2.11 Å, -1.31 e", "1 O on 4 cations at 2.22 Å, -1.34 e"]}, "cell_A": [[7.189, 0.0, 0.0], [3.595, 6.325, 0.0], [0.0, 0.0, 41.1]], "fractional_positions": {"F": "0.5139 0.1518 0.8293; 0.0063 0.7738 0.8161; 0.1083 0.3195 0.8126; 0.6267 0.7978 0.7925; 0.2265 0.0198 0.7692; 0.7068 0.0860 0.7684; 0.8201 0.4245 0.7646; 0.4282 0.6631 0.7384; 0.1406 0.7000 0.2616; 0.7484 0.9380 0.2354; 0.8629 0.2761 0.2316; 0.3426 0.3434 0.2308; 0.9418 0.5650 0.2075; 0.4607 0.0429 0.1873; 0.5616 0.5878 0.1841; 0.0549 0.2113 0.1707", "Zr": "0.9576 0.5976 0.7878; 0.4194 0.1311 0.7872; 0.2597 0.4655 0.7181; 0.7587 0.9748 0.7161; 0.2587 0.9665 0.7153; 0.7669 0.4538 0.7149; 0.6055 0.7880 0.6447; 0.1084 0.7828 0.6442; 0.6034 0.2862 0.6436; 0.1039 0.2895 0.6435; 0.9458 0.1085 0.5722; 0.4453 0.6096 0.5719; 0.4463 0.1075 0.5718; 0.9446 0.6096 0.5718; 0.7846 0.4306 0.5000; 0.2848 0.4311 0.5000; 0.2842 0.9313 0.4999; 0.7844 0.9318 0.4999; 0.6245 0.7528 0.4281; 0.1227 0.2548 0.4281; 0.1238 0.7528 0.4280; 0.6233 0.2538 0.4278; 0.4655 0.0732 0.3564; 0.9660 0.0765 0.3563; 0.4608 0.5799 0.3558; 0.9637 0.5746 0.3553; 0.8024 0.9092 0.2851; 0.3106 0.3966 0.2846; 0.8108 0.3879 0.2838; 0.3096 0.8972 0.2818; 0.1498 0.2318 0.2128; 0.6110 0.7647 0.2122", "O": "0.2673 0.4307 0.7680; 0.9224 0.6900 0.7401; 0.4408 0.1017 0.7295; 0.9417 0.1132 0.7217; 0.5687 0.3398 0.7014; 0.0804 0.3446 0.7010; 0.6226 0.7567 0.6951; 0.1405 0.7518 0.6946; 0.7564 0.9894 0.6659; 0.2584 0.9949 0.6657; 0.7879 0.4183 0.6591; 0.2859 0.4247 0.6562; 0.9209 0.6520 0.6298; 0.4253 0.6535 0.6297; 0.9606 0.0813 0.6224; 0.4626 0.0810 0.6221; 0.5947 0.3130 0.5936; 0.0941 0.3126 0.5934; 0.1284 0.7420 0.5866; 0.6278 0.7444 0.5859; 0.2626 0.9732 0.5577; 0.7640 0.9737 0.5576; 0.7982 0.4044 0.5503; 0.2984 0.4047 0.5503; 0.9325 0.6351 0.5216; 0.4328 0.6350 0.5216; 0.4670 0.0656 0.5144; 0.9671 0.0666 0.5142; 0.6020 0.2958 0.4857; 0.1020 0.2969 0.4855; 0.1363 0.7273 0.4783; 0.6365 0.7273 0.4783; 0.2707 0.9577 0.4497; 0.7710 0.9579 0.4496; 0.8050 0.3887 0.4424; 0.3065 0.3892 0.4422; 0.9414 0.6179 0.4141; 0.4407 0.6204 0.4133; 0.4749 0.0498 0.4065; 0.9743 0.0494 0.4064; 0.1063 0.2816 0.3778; 0.6082 0.2812 0.3775; 0.1438 0.7090 0.3703; 0.6484 0.7106 0.3701; 0.2834 0.9379 0.3438; 0.7815 0.9443 0.3408; 0.3103 0.3676 0.3343; 0.8123 0.3734 0.3340; 0.4279 0.6112 0.3054; 0.9460 0.6061 0.3048; 0.4890 0.0177 0.2989; 0.0005 0.0232 0.2985; 0.6274 0.2496 0.2783; 0.1286 0.2612 0.2704; 0.6460 0.6723 0.2598; 0.3015 0.9322 0.2320"}}, "notes_on_the_results": {"doubts": ["It lies on another cut of the crystal than the one that breaks the fewest bonds, on which it ended higher or left its phase. Like films may lie on either cut, and a difference between them can be mainly due to that.", "The bare film that its change counts from lies on another cut of the crystal, so that change includes rearranging the film from one cut to the other."]}, "run_times": ["a crystal's r²SCAN+rVV10 relaxation in VASP, with steps from PET-MAD, 2 runs (12 atoms): 274 to 305 s each on 16 vCPUs (AMD EPYC).", "a search of the faces with the learned potential PET-MAD, 5 runs (96 to 104 atoms): 209 to 553 s each on 16 vCPUs (AMD EPYC, Intel Xeon).", "a film's r²SCAN+rVV10 relaxation in VASP, with steps from PET-MAD, 25 runs (96 to 104 atoms): 827 to 4,547 s each on 32 vCPUs (AMD EPYC, Intel Xeon).", "relaxations with the learned potential PET-MAD, 9 runs (96 to 104 atoms): 69 to 229 s each on 8 vCPUs (AMD EPYC, Intel Xeon).", "a film's single points in VASP, in r²SCAN+rVV10, r²SCAN, PBEsol and the LDA, with Bader's charges by critic2, 2 runs (96 to 104 atoms): 2,068 to 2,473 s each on 32 vCPUs (AMD EPYC, Intel Xeon).", "a film's one-shot HSE06 single point in VASP, after one in r²SCAN+rVV10, 2 runs (96 to 104 atoms): 2,180 to 3,125 s each on 32 vCPUs (AMD EPYC, Intel Xeon).", "a crystal's single points in VASP, in r²SCAN+rVV10, r²SCAN, PBEsol and the LDA, with Bader's charges by critic2 (12 atoms): 263 s on 8 vCPUs (AMD EPYC).", "a crystal's one-shot HSE06 single point in VASP, after one in r²SCAN+rVV10, 3 runs (12 atoms): 183 to 312 s each on 8 vCPUs (AMD EPYC).", "a crystal's single points in VASP, in r²SCAN+rVV10, r²SCAN, PBEsol and the LDA, with Bader's charges by critic2, 2 runs (12 atoms): 155 to 179 s each on 16 vCPUs (AMD EPYC).", "a molecule's r²SCAN+rVV10 relaxation in VASP, and its single points in the other functionals, 2 runs (2 to 3 atoms): 457 to 496 s each on 16 vCPUs (AMD EPYC)."]}